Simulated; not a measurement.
{"formula": "NbO2F", "space_group": "Cc", "property": "lattice thermal conductivity", "of": {"temperature_K": 600}, "method": {"name": "the phonons' Boltzmann equation with three-phonon, four-phonon and isotope scattering, and wave-like tunnelling between branches, on forces from r²SCAN", "program": "The DFT code, phono3py 4.13 and FourPhonon 1.3, with our own scripts for the force constants", "known_error": "In our tests near 300 K, some in PBEsol, crystals that were too anharmonic for this method or had imaginary modes came out at 0.3 to 4 times the measured value."}, "notes": ["The crystal is taken as perfectly ordered, and any mixing of its elements on one kind of site, as in a solid solution, would usually lower the conductivity, and greatly if their masses differ widely.", "An element's sites are numbered in the order in which the structure lists them.", "Wavevectors q are in the reciprocal axes of the conventional cell.", "The remaining notes are on the crystal's structure and ground state.", "The gap in r²SCAN is typically 20 to 30% too narrow, by our tests."], "caution": "Some of these results are doubtful; see the notes after them.", "values": {"conductivity_W_per_m_K": null}, "structure": {"cell": {"a": 9.389, "b": 5.545, "c": 5.595, "beta": 125.55}, "sites": [["Nb", "4a", 0, 0.2183, 0], ["O", "4a", 0.0391, 0.0274, 0.7668], ["O", "4a", 0.2614, 0.3016, 0.2713], ["F", "4a", 0.4859, 0.0246, 0.7671]], "relaxed_in": "r²SCAN", "starting_structure": "a calculated one from the Materials Project"}, "ground_state": {"method": "r²SCAN", "program": "dft", "energy_above_hull_meV_per_atom": 37, "magnetic_order": "none"}, "notes_on_the_results": {"notes": ["The conductivity isn't settled, since at 600 K the calculated widths of its phonons are on average 10.5% of their frequencies, and we trust this perturbation theory only up to 8%. The fitted force constants give no imaginary phonon.", "The solution itself came to 2.09 W/(m K), as a mean over directions. That and the figures below may be far off, and count as no values. In our tests, crystals that were too anharmonic mostly came out at 0.4 to 0.9 times their measured conductivities, but CuI at 4 times. The force constants were fitted to the forces in 178 randomly displaced supercells, with Born charges found by perturbation theory with r²SCAN.", "By direction, the solution came to 2.02 W/(m K) along a, 1.91 along b and 2.32 along c.", "The heat capacity is 2.59 MJ/(m³ K). In displacements as large as classical thermal motion's, the cubic forces are 21% of the harmonic ones. The strongest bonds set that figure, which says little of a loosely held atom. Over all the modes, most of which carry little heat, the phonons' widths are on average 10.5% of their frequencies. Four-phonon collisions make 27% of the scattering of those that carry the heat.", "Half of the heat is carried by phonons below 103 cm⁻¹, and nine tenths below 473, in a spectrum that reaches 1026. Half is carried by free paths of over 1.5 nm, in modes that hold 7.3% of the heat capacity. Half is carried by phonons that are faster than 3.0 km/s, and half by those that live longer than 0.45 ps. These medians follow whichever modes still carry the heat, so more scattering can raise them.", "By frequency, in steps of 100 cm⁻¹ from zero, the shares of the heat are 49, 27, 10, 4, 2, 1, 3, 0 and 1%, with 4% above 900. By branch, counted from the lowest at each wavevector, the first 6 carry 22, 20, 15, 7, 5 and 2%, and the other 18 together 29%.", "These are the 8 modes with the largest shares of the heat on this mesh of 1,210 wavevectors, each with its number of equivalent wavevectors, its frequency, speed and lifetime, and their joint share: branch 1 at q = (0, 1/11, 1/11), ×4, 25 cm⁻¹, 2.8 km/s, 6.2 ps, 0.8%; branch 2 at q = (0, 1/11, 1/11), ×4, 33 cm⁻¹, 4.4 km/s, 2.6 ps, 0.8%; branch 2 at q = (1/5, 1/11, 0), ×4, 36 cm⁻¹, 4.1 km/s, 2.3 ps, 0.6%; branch 3 at q = (0, 0, 1/11), ×2, 36 cm⁻¹, 5.0 km/s, 2.5 ps, 0.6%; branch 2 at q = (0, 0, 1/11), ×2, 26 cm⁻¹, 4.6 km/s, 2.7 ps, 0.5%; branch 2 at q = (0, 1/11, 0), ×2, 22 cm⁻¹, 4.0 km/s, 4.2 ps, 0.5%; branch 3 at q = (0, 1/11, 0), ×2, 26 cm⁻¹, 4.5 km/s, 3.2 ps, 0.5%; branch 2 at q = (1/5, 0, −1/11), ×2, 28 cm⁻¹, 4.2 km/s, 2.5 ps, 0.5%. The modes nearest Γ also stand for the longer waves that the mesh misses, so their shares, and those of the lowest frequencies, depend on the mesh. The four-phonon rates are sampled at random, so the lifetime and share of a mode that is scattered mostly that way can be far off.", "It would be 25% higher without four-phonon scattering, the same with one isotope of each element, and 3% lower by relaxation times, which treat every collision as resisting the flow. Tunnelling between modes gives 42% of it, or 0.88 W/(m K), which is left out of the shares of the heat above. Our own correction for the longest sound waves, which phono3py's mesh samples poorly, gives 2% of the conductivity. In grains of 100 nm, whose walls scatter every phonon, it is 2.06 W/(m K), or 99% as much. That includes 0.88 W/(m K) of tunnelling, which was calculated again with the walls' scattering added to the modes' widths. Of the heat in those grains, tunnelling aside, half is carried below 104 cm⁻¹ and nine tenths below 489, and the lowest three branches carry 56%. With tunnelling, the conductivity within such a grain is 2.00 W/(m K) along a, 1.88 along b and 2.28 along c. Tunnelling isn't calculated again for the mean values without four-phonon scattering and with one isotope of each element, but is held at 0.88 W/(m K).", "By the fitted force constants, the lowest optical mode at Γ is 54 cm⁻¹, with 52% of its kinetic energy on O (36% on O1 and 16% on O2) and 45% on F; and the lowest mode of the waves that double the cell, at the zone-boundary point q = (1, 0, 0), is 43 cm⁻¹, moving the atoms mostly along c, with 75% of its kinetic energy on Nb and 23% on O (22% on O1). A mode can be low because its atoms are heavy, so these shares needn't show which atom is held most loosely.", "At 600 K its phonons are strongly damped. Heat then also shifts their frequencies, which is left out, and can change the value by a third or more.", "A separate calculation of its harmonic spectrum, by frozen waves, found no imaginary mode at its own wavevectors.", "The remaining notes are on the crystal's structure and ground state.", "The crystal lies 37 meV per atom above another structure of this formula, one from our own calculations in space group P3_121."]}, "run_times": {"this_property": ["Drawing of randomly displaced supercells: 2 s on 4 vCPUs (AMD EPYC).", "r²SCAN single point, 174 runs: from 5 s (24 atoms, 9 k-points) to 72 s (40 atoms, 9 k-points) on 4 vCPUs, summing to 49 min.", "r²SCAN single point, 4 runs: from 3 s (40 atoms, 9 k-points) to 3 s (40 atoms, 6 k-points) on one H100 GPU, summing to 11 s.", "r²SCAN single point, 4 runs (40 atoms): from 5 s (6 k-points) to 19 s (16 k-points) on 16 vCPUs (Intel Xeon), summing to 45 s.", "r²SCAN DFPT permittivity and Born charges with their ground state (8 atoms, 5×5×5 k-mesh, further k-points of its own for the field's response): 4 s on one H100 GPU.", "phono3py and FourPhonon, phonon Boltzmann transport with three-phonon scattering and randomly sampled four-phonon processes, after a fit of force constants to given forces (8 atoms, 1,210 three-phonon q-points): 6.4 min on 16 vCPUs (AMD EPYC).", "Together these used 5.2 vCPU-hours and 15 s of an H100."]}}